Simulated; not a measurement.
{"formula": "MgGeP2", "space_group": "I-42d", "property": "point defect", "of": {"defect": "interstitial H"}, "method": {"name": "r²SCAN supercell at one k-point, searched from several starting structures in PBEsol, corrected for its size, and set against HSE06's band edges", "program": "VASP 6.6.1, with our DFT code for the band edges and the permittivity, and pydefect 0.10.1 for the correction", "known_error": "Hydrogen's levels were 0.07 eV from measured ones on average in eight semiconductors; formation energies were 0.5 eV off for Schottky and Frenkel pairs, nearly all in halides, and a like calculation of neutral oxygen vacancies was 0.8 eV off."}, "notes": ["Charges from +1 to −1 were calculated, in a supercell of 48 atoms whose images lie 10.5 Å apart. There, at one mean-value k-point, away from Γ, VASP relaxed ten defect structures with PBEsol, and then, with r²SCAN, the best at each charge that the defect held. A relaxation stops, often at its first step in the second functional, once it is predicted to gain under 4 meV more in the first or 8 meV in the second, and that gain is counted. One that runs out of steps may have up to 50 meV left. The size correction (after Kumagai and Oba) uses a static permittivity of 10.4 to 11.0 by axis.", "H₂ is taken as no richer than at 1000 K and 1 bar, and all else is at 0 K.", "Only its likeliest places were calculated, so a lower one may have been missed. Only the nearest neighbours are listed, so longer bonds may be left out.", "The remaining notes are on the crystal's structure and ground state.", "The gap in r²SCAN is typically 20 to 30% too narrow, by our tests."], "caution": "Some of these results are doubtful; see the notes after them.", "values": {"host_band_gap_eV": 2.11, "stable_charges": [1, -1], "transition_levels": [{"charges": "+1/-1", "above_valence_band_eV": 1.49, "below_conduction_band_eV": 0.61}], "formation_energy_with_fermi_level_at_valence_band_top_eV": {"+1": 0.45, "0": 2.22, "-1": 3.44}, "formation_energy_with_fermi_level_in_mid_gap_eV": 1.5, "growth_for_these_energies": {"favours_the_defect": "most", "chemical_potentials_from_elements_at_0_K_eV": {"H": -0.71}, "in_equilibrium_with": ["H₂ gas at 1000 K and 1 bar"]}, "capture_of_a_carrier": {"charge_before": -1, "captures": "hole", "zero_phonon_line_eV": 1.22, "relaxation_energy_eV": 0.9, "mean_phonon_energy_meV": null, "huang_rhys_factor": null, "classical_barrier_to_nonradiative_capture_eV": null, "emission_peak_if_radiative_eV": null, "emission_width_at_300_K_eV": null}}, "structure": {"cell": {"a": 5.765, "c": 10.616}, "sites": [["Mg", "4a", 0, 0, 0], ["Ge", "4b", 0, 0, 0.5], ["P", "8d", 0.2804, 0.25, 0.125]], "relaxed_in": "r²SCAN", "starting_structure": "a calculated one from the Materials Project"}, "ground_state": {"method": "r²SCAN", "program": "our DFT code", "energy_above_hull_meV_per_atom": 4, "magnetic_order": "none"}, "notes_on_the_results": {"notes": ["Aligned by the mean electrostatic potential, HSE06's valence-band top lies 0.28 eV below r²SCAN's, and its conduction-band bottom 0.09 eV above r²SCAN's, whose gap is 1.74 eV with the supercell's settings. Unless it is said below, a deep level stays put while those edges move, so its depth changes by that edge's shift.", "The level (+1/−1) takes more than one electron at once (negative U), and there the charge 0 lies 0.27 eV higher.", "At a charge of +1, it has 1 P at 1.41 Å. At a charge of −1, it has 1 Ge at 1.79 Å and 2 Mg at 2.12 to 2.24 Å.", "At a charge of −1 the defect can capture a hole from the valence-band top, which frees 1.22 eV. The atoms then rearrange, by 7.0 amu^½ Å in mass-weighted distance, and give 0.90 eV to phonons, so the emission peaks at 0.32 eV. Of that relaxation, 0.04 eV is the correction for the cell's size, mostly for the ions' polarisation beyond it. The motion and its forces are only those within the cell. An atom moves by 1.5 Å or more, so that distance is too long if a like site lies nearer. By the forces that set off that motion, the phonons' mean energy is 10 meV, and so the Huang–Rhys factor is 87. That makes the band 0.23 eV wide at half its height in the cold, and 0.51 eV at 300 K. The two states' parabolas cross 0.03 eV up, which is the classical barrier to capture without light. Any error in HSE06's gap passes into these energies. This capture is at the level (0/−1), 1.22 eV above the valence-band top and 0.89 eV below the conduction-band bottom. That isn't among the levels above, since the state at a charge of 0 misses being stable by 0.27 eV where it comes nearest. In that state, with one unpaired electron and 60% of the atoms' spin on two Ge and two P, it has 1 P at 1.43 Å. One pair of parabolas doesn't describe so long a move, so the phonons' energy, the Huang–Rhys factor and the barrier can't be trusted. By these energies so much of what the capture frees goes to phonons that it would hardly give light, so its peak and width are only for information. In our tests in GaN, this method's emission peaks were 0.15 to 0.9 eV too low.", "These further numbers aren't settled. At a charge of 0 the search for a trapped electron found one that is bound by 0.43 eV, but only 23% of it lies on its leading atom. The distortion that traps the electron costs 0.54 eV, so that its light would peak at 1.14 eV."]}, "run_times": {"this_property": ["Our DFT code, r²SCAN single point (8 atoms, 75 k-points): 6 s on 4 vCPUs (AMD EPYC).", "Our DFT code, HSE06 single point with band energies (8 atoms, 75 k-points, bands at 2 k-points): 31 s on 16 vCPUs (AMD EPYC).", "Our DFT code, r²SCAN single point with band energies (8 atoms, 5×5×5 k-mesh, bands at 4 k-points): 6 s on 4 vCPUs (AMD EPYC).", "Our DFT code, r²SCAN DFPT Γ-point phonons, permittivity and Born charges with their ground state (8 atoms, 5×5×5 k-mesh, further k-points of its own for the field's response): 55 s on 4 vCPUs (AMD EPYC 9R45).", "pydefect, finite-size charge corrections, 18 runs: 2 to 3 s each on 4 vCPUs, summing to 43 s.", "Its runs, timed or not, include those on the perfect crystal, and any on an element, but not those behind its hull of competing phases."]}}